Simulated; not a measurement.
{"formula": "Gd3ScO", "space_group": "Pm-3m", "property": "magnetic ground state among collinear orders", "method": {"name": "r²SCAN", "program": "dft", "known_error": "On compounds whose moments are Gd's in our tests, it told rightly whether a magnet has a net moment or is an antiferromagnet in 74 of 88, and gave a net moment to 14 of the 68 antiferromagnets. Its competing phases and elements may have used one too. Put on one zero, their energies agreed within 0.13 meV per atom in nine of ten, but about one magnetic run in fifty ended in another state."}, "notes": ["The moments are spins alone, and a site's is that within a sphere whose radius is about 0.4 of its atom's shortest bond.", "r²SCAN can give a metal moments that are too large, or that the real one lacks, and can choose the wrong order."], "caution": "Some of these results are doubtful; see the notes after them.", "structure": {"cell": {"a": 4.921}, "sites": [["Gd", "3c", 0, 0.5, 0.5], ["Sc", "1a", 0, 0, 0], ["O", "1b", 0.5, 0.5, 0.5]], "relaxed_in": "r²SCAN", "starting_structure": "a calculated one from the Alexandria database"}, "values": {"magnetic_order": "antiferromagnetic", "kind_of_order_is_decided_in_this_method": true, "net_moment_μB_per_formula_unit": 0.0, "site_moments_μB": {"Gd": [7.12, -7.12, 7.07, -7.07], "Sc": [0.58, -0.58]}, "list_of_orders": [{"order": "parallel spins", "energy_meV_per_magnetic_atom": 0}, {"order": "the ground state's order (spins opposed in 1/3 of the Sc–Sc pairs at 4.96 Å and 2/3 of the Gd–Gd pairs at 3.51 Å)", "energy_meV_per_magnetic_atom": 6.7}, {"order": "spins opposed in none of the Sc–Sc pairs at 4.96 Å and 2/3 of the Gd–Gd pairs at 3.51 Å (0.2 μB on Sc)", "energy_meV_per_magnetic_atom": 16.1}, {"order": "spins opposed in all of the Sc–Sc pairs at 4.96 Å and half of the Gd–Gd pairs at 3.51 Å (0.2 μB on Sc)", "energy_meV_per_magnetic_atom": 23}]}, "ground_state": {"method": "r²SCAN", "program": "dft", "energy_above_hull_meV_per_atom": 116}, "notes_on_the_results": {"notes": ["By their coarse meshes of k-points, the list's energies can be several meV off.", "Sc spins are opposed in 1/3 of the Sc–Sc pairs at 4.92 Å and in 2/3 at 6.96 Å. Gd spins are opposed in 2/3 of the Gd–Gd pairs at 3.48 Å and in 1/3 at 4.92 Å.", "This is the lowest state found from eight collinear starts. The list's distances and energies, per Gd or Sc atom, are from rougher runs with fewer k-points, on the structure relaxed from parallel spins. With the two compared states relaxed and with the full k-points, this state lies 4.3 meV per Gd or Sc atom below parallel spins. The list leaves out further states, from +17.0 up.", "In its magnetic order, a distortion strains the crystal by up to 0.6% and shifts atoms by up to 0.06 Å, which is averaged out in the structure that is given."]}}